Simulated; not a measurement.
{"formula": "Sr2CdZrS5", "space_group": "Cmc2_1", "property": "spin–orbit splittings at the band edges", "method": {"name": "r²SCAN with spin–orbit coupling", "program": "dft", "known_error": "In our tests on 11 semiconductors with no atom heavier than tellurium, r²SCAN's split-off energies were typically 5% under the measured ones (in Carrier and Wei, arXiv:cond-mat/0403409), while its gaps are usually too narrow, and its spin splittings have had only one test against measurement (Sakano et al., arXiv:1205.3005)."}, "notes": ["The bands, and so the gap, were made self-consistent with spin–orbit coupling, with no atom moved.", "Coordinates of k are in the reciprocal axes of the conventional cell.", "The remaining notes are on the crystal's structure and ground state.", "The gap in r²SCAN is typically 20 to 30% too narrow, by our tests."], "values": {"r²SCAN_gap_without_the_coupling_eV": 1.42, "r²SCAN_gap_with_the_coupling_eV": 1.42, "valence_top_at": "Γ", "conduction_bottom_at": "zone-boundary point k = (0, 1, 0)", "valence_spin_splitting_meV": 0, "valence_spin_splitting_coefficient_α_eV_Å": 0.05, "conduction_spin_splitting_meV": 0, "conduction_spin_splitting_coefficient_α_eV_Å": "under 0.05"}, "structure": {"cell": {"a": 3.959, "b": 17.12, "c": 12.78}, "sites": [["Sr", "4a", 0, 0.099, 0], ["Sr", "4a", 0, 0.1312, 0.3699], ["Cd", "4a", 0, 0.4577, 0.2199], ["Zr", "4a", 0, 0.2187, 0.6539], ["S", "4a", 0, 0.0693, 0.6076], ["S", "4a", 0, 0.2741, 0.0158], ["S", "4a", 0, 0.2985, 0.2856], ["S", "4a", 0, 0.3642, 0.6737], ["S", "4a", 0, 0.4964, 0.8996]], "relaxed_in": "r²SCAN", "starting_structure": "a calculated one from the Alexandria database"}, "ground_state": {"method": "r²SCAN", "program": "dft", "energy_above_hull_meV_per_atom": 39, "magnetic_order": "none"}, "notes_on_the_results": {"notes": ["Without the coupling, neither edge is a threefold level that lies clear of the other bands, so no split-off energy is given.", "Spins at the valence edge: the band's two branches lie within 1 meV of each other. Near Γ they part by 2αk, with a linear coefficient α of 0.05 eV Å along [1 0 0] and next to nothing across it. The spins keep mostly to one axis, along [0 1 0]. Their component along it makes up 100% of their squared length, with each direction of k weighted by its splitting squared. Rashba's pattern makes up 48% of the spins' squared length, with the same weights.", "Spins at the conduction edge: the band's two branches lie within 1 meV of each other. Near the zone-boundary point k = (0, 1, 0) they have no splitting that is linear in k, or one with a coefficient under 0.05 eV Å."]}, "run_times": {"this_property": ["r²SCAN+SOC single point with band energies (18 atoms, 24 k-points, with a search for the band edges over many further k-points): 2.7 min on 16 vCPUs (Intel Xeon)."]}}